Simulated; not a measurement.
{"formula": "Cs2LiGaCl6", "space_group": "P-3m1", "property": "relaxed structure and formation energy", "method": {"name": "r²SCAN+rVV10", "program": "dft"}, "notes": ["A learned potential took the relaxation's first steps, and DFT finished it. No distortion of lower symmetry was looked for, except any that an order of spins or orbitals brings, so the crystal may be unstable against one.", "The hull is built from a list of measured and predicted phases of these elements, in the same method. Most of those were relaxed by a learned potential and then loosely by DFT, which in a few left the potential's cell as it was.", "The formation energy is relative to bcc Cs, bcc Li, α-Ga and Cl₂ molecules.", "Our list of phases has no other structure of this formula, so none was compared.", "The gap of a halide in r²SCAN+rVV10 is typically 25 to 35% too narrow, by our tests."], "structure": {"cell": {"a": 7.129, "c": 5.995}, "sites": [["Cs", "2d", "1/3", "2/3", 0.2432], ["Li", "1a", 0, 0, 0], ["Ga", "1b", 0, 0, 0.5], ["Cl", "6i", 0.1561, 0.8439, 0.7323]], "relaxed_in": "r²SCAN+rVV10", "before_relaxation": {"source": "a calculated one from the Alexandria database", "space_group": "P-3m1", "cell": {"a": 7.398, "c": 6.193}, "sites": [["Cs", "2d", "1/3", "2/3", 0.261], ["Li", "1a", 0, 0, 0], ["Ga", "1b", 0, 0, 0.5], ["Cl", "6i", 0.1514, 0.8486, 0.73]]}}, "values": {"formation_energy_eV_per_atom": -2.004, "energy_above_hull_meV_per_atom": 0, "cohesive_energy_eV_per_atom": 3.41, "band_gap_eV": 4.0, "gap_is_direct": true, "least_direct_gap_eV": 4.0, "density_g_per_cm3": 3.49, "volume_Å3_per_atom": 26.39, "magnetic_order": "none", "dimensions_of_bonding": 3, "is_polar": false, "nearest_neighbours_Å": {"Ga–Cl": 2.38, "Li–Cl": 2.51, "Cs–Cl": 3.57}, "neighbours": {"Cs": "12 Cl (6 at 3.57, 3 at 3.66 and 3 at 3.76 Å) [CsCl₁₂ anticuboctahedron]", "Li": "6 Cl at 2.51 Å [LiCl₆ octahedron, angles 83 to 97°]", "Ga": "6 Cl at 2.38 Å [GaCl₆ octahedron]", "Cl": "1 Ga at 2.38 Å, 1 Li at 2.51 Å and 4 Cs (2 at 3.57, 1 at 3.66 and 1 at 3.76 Å)"}, "shortest_distances_of_other_pairs_Å": {"Li–Ga": 3.0}, "lowest_mixture_of_other_formulas": [{"formula": "CsGaCl4", "space_group": "Pnma", "share_of_atoms": 0.6, "formation_energy_eV_per_atom": -1.846, "structure_is_from": "the Materials Project"}, {"formula": "Cs3Li2Cl5", "space_group": "Imm2", "share_of_atoms": 0.333, "formation_energy_eV_per_atom": -2.257, "structure_is_from": "the Materials Project"}, {"formula": "LiCl", "space_group": "Fm-3m", "share_of_atoms": 0.067, "formation_energy_eV_per_atom": -2.126, "structure_is_from": "the Materials Project"}], "energy_above_that_mixture_meV_per_atom": -3}, "notes_on_the_results": {"notes": ["Through its 6 Cl, Li shares faces with 2 Ga. Through its 6 Cl, Ga shares faces with 2 Li. That count leaves out Cs.", "No moments survive from a start with parallel spins.", "The band gap is direct, at Γ."], "on_the_method": {"known_error": "On compounds with a large volume per atom in our tests, it missed measured formation enthalpies by 0.06 eV per atom and volumes by 1.7% on average. Its competing phases and elements may have used any of our builds. Put on one zero, their energies agreed within 0.13 meV per atom in nine of ten, but about one magnetic run in fifty ended in another state."}}, "run_times": {"relaxation_and_ground_state": ["The learned potential PET-MAD, first guess at the structure, which DFT may not use (10 atoms): 16 s on 4 vCPUs (AMD EPYC).", "r²SCAN+rVV10 single point, 2 runs (10 atoms): 12 s (189 k-points) and 20 s (48 k-points, spin-polarised) on 4 vCPUs (Intel Xeon).", "r²SCAN+rVV10 relaxation (10 atoms, 48 k-points, 6 steps): 17 s on 4 vCPUs (Intel Xeon).", "r²SCAN+rVV10 single point with band energies (10 atoms, 48 k-points, bands at 54 k-points): 3 s on 16 vCPUs (AMD EPYC).", "r²SCAN+rVV10 single point with band energies (10 atoms, 48 k-points, bands at 13 k-points): 5 s on 4 vCPUs (Intel Xeon).", "Together these used 5.5 vCPU-minutes."]}}